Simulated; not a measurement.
{"formula": "Ca2Cu7Al", "space_group": "P-4m2", "property": "orbital make-up of the electronic states", "method": {"name": "r²SCAN, with Löwdin's projections of the states", "program": "our DFT code", "known_error": "In our tests on 61 crystals, our DFT code and VASP agreed within 0.05 eV on a centre and 1 point on a share nine times in ten, but another choice of orbitals often changes a share by 10 to 60% of itself, and typically moves a centre by 0.1 eV, or by 0.3 for an early metal's d and 0.7 for a metal's p."}, "notes": ["Our DFT code projects the states on free atoms' orbitals, made orthogonal by Löwdin's method, and our own script averages over energy, so counts and shares are approximate.", "A shell's centre is the mean energy of the middle 80% of its filled states, over all its element's atoms, and its marks are the means around their 10% and 90% points. Its count includes its share of the bonds, so a formally empty shell has one too.", "Energies are from the Fermi level, and states are counted down to −12 eV, or −17 for Al 3p. A shell may have gaps between its marks, so its centre is a mean and needn't be a level. Weight in a distant band can pull a mark far out, and the centre too.", "Densities of states are of both spins, and are converged to about 5%, except beside narrow peaks and in dips. Those at the Fermi level are averaged over about 0.1 eV, so beside a steep edge they take in its tail.", "The empty d shell of Ca is projected on for the shares, and not for the counts.", "The d shell of Ca is wide enough to take in part of the neighbours' states, so its weight at the Fermi level can be too high."], "caution": "Some of these results are doubtful; see the notes after them.", "values": {"filled_shells": {"Cu 3d": {"electrons_per_atom": 9.8, "centre_eV": -3.08, "lower_mark_eV": -4.0, "upper_mark_eV": -2.0}, "Al 3p": {"electrons_per_atom": 2.8, "centre_eV": -3.01, "lower_mark_eV": -5.9, "upper_mark_eV": -0.3}}, "states_at_the_fermi_level_per_eV_per_atom": 0.41, "mean_states_per_eV_per_atom_in_ranges_from_the_fermi_level": {"−1.5 to 0 eV": 0.39, "−0.3 to 0 eV": 0.42, "0 to 0.3 eV": 0.38, "0 to 1.5 eV": 0.42}, "shares_at_the_fermi_level_percent": {"Al 3p": 18, "Ca 3d": 18, "Cu 3d": 18, "the rest": 47}, "states_at_the_fermi_level_per_eV_per_atom_of_its_element": {"Ca 3d": 0.36, "Cu 3d": 0.1, "Al 3p": 0.72}}, "structure": {"cell": {"a": 3.929, "c": 10.611}, "sites": [["Ca", "2g", 0, 0.5, 0.2416], ["Cu", "1a", 0, 0, 0], ["Cu", "1b", 0.5, 0.5, 0], ["Cu", "1c", 0.5, 0.5, 0.5], ["Cu", "2g", 0, 0.5, 0.6407], ["Cu", "2g", 0, 0.5, 0.867], ["Al", "1d", 0, 0, 0.5]], "relaxed_in": "r²SCAN", "starting_structure": "a calculated one from the Alexandria database"}, "ground_state": {"method": "r²SCAN", "program": "our DFT code", "energy_above_hull_meV_per_atom": 105, "magnetic_order": "none"}, "notes_on_the_results": {"notes": ["Within 1.5 eV of the Fermi level the density of states, per eV and atom and averaged over about 0.1 eV, is highest (0.53) at −1.45 eV. Within 1.5 eV of the Fermi level it is lowest (0.26) at −0.70 eV.", "The rest of the states lies in shells that aren't named, such as most elements' outer s, or in no orbital, as between the atoms. At the Fermi level it is so large that the named shells are a poor description. Most metals' empty p shells aren't projected on, so their neighbours' counts and shares take in part of that weight."]}, "run_times": {"this_property": ["Our DFT code, r²SCAN single point with density of states, 2 runs (10 atoms, 324 k-points, 2,023-point k-mesh for the density of states): 45 to 53 s each on 16 vCPUs (Intel Xeon).", "Of these, the runs added for the analysis of the shells (methods run: r²SCAN) used 12 vCPU-minutes.", "Of these, the runs added for the analysis of the Fermi level (methods run: r²SCAN) used 14 vCPU-minutes.", "A calculation may also rest on runs that weren't added for it."]}}